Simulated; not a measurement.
{"formula": "AgSbS3", "space_group": "R-3", "property": "dielectric response", "method": {"name": "r²SCAN perturbation theory for the field, and r²SCAN+rVV10 finite displacements for the vibrations, at 0 K", "program": "dft", "known_error": "In our tests against measurements, in r²SCAN, electronic permittivities over 5, in transition metals' compounds, were typically 16% too high (12 crystals), and static ones under 20 in those compounds were 13% off (10, mostly measured at room temperature)."}, "notes": ["In our tests on crystals that have gaps under 1.5 eV and no Pb or Bi, the electronic permittivity was up to 40% off.", "The indices and the reflectance, at normal incidence, hold well below the gap and above the vibrations, and the polarisability is by Clausius and Mossotti's relation. A single permittivity is a mean over directions, and the single index and the reflectance follow from the mean electronic permittivity. The principal indices are listed lowest first, and the birefringence is their spread.", "Tensors have x along a and y in the plane of a and b, and a Born tensor is that of the atom at its site's listed position, with a row for each direction of the field.", "The listed frequencies are harmonic, at Γ and transverse, with each degenerate set given once. Stability away from Γ wasn't calculated.", "The values leave out spin–orbit coupling.", "The remaining notes are on the crystal's structure and ground state.", "r²SCAN+rVV10 puts Cu's and Ag's filled d levels too high, so such a compound's gap is typically 0.6 to 1.1 eV too narrow, and can close."], "caution": "Some of these results are doubtful; see the notes after them.", "values": {"static_permittivity": 14.7, "electronic_permittivity": 9.96, "ionic_permittivity": 4.72, "refractive_index": 3.16, "principal_refractive_indices": [2.627, 3.389, 3.389], "birefringence": 0.761, "reflectance_below_the_gap": 0.269, "electronic_polarisability_Å3_per_formula_unit": 19.5, "static_permittivity_tensor": [[17.4, 0, 0], [0, 17.4, 0], [0, 0, 9.28]], "electronic_permittivity_tensor": [[11.5, 0, 0], [0, 11.5, 0], [0, 0, 6.9]], "born_charges_e": [{"site": "Ag", "mean": 0.61, "tensor": [[0.53, 0.09, 0], [-0.09, 0.53, 0], [0, 0, 0.76]]}, {"site": "Sb", "mean": 4.4, "tensor": [[5.31, 0.01, 0], [-0.01, 5.31, 0], [0, 0, 2.58]]}, {"site": "S", "mean": -1.67, "tensor": [[-2.24, -0.5, 0.34], [-0.44, -1.65, -0.39], [0.16, -0.07, -1.11]]}], "infrared_active_frequencies_cm-1": [46, 108, 204, 241, 251, 275, 310, 320], "permittivity_that_each_adds": [0.53, 0.48, 1.62, 0.01, 1.79, 0.02, 0.03, 0.23], "other_optical_frequencies_cm-1": [68, 69, 82, 151, 222, 238, 243, 272, 316, 334], "highest_polar_longitudinal_frequency_cm-1": 336}, "structure": {"cell": {"a": 6.477, "c": 18.053}, "sites": [["Ag", "6c", 0, 0, 0.0841], ["Sb", "6c", 0, 0, 0.3351], ["S", "18f", 0.0049, 0.3783, 0.9164]], "relaxed_in": "r²SCAN+rVV10", "starting_structure": "a calculated one from the Alexandria database"}, "ground_state": {"method": "r²SCAN+rVV10", "program": "dft", "energy_above_hull_meV_per_atom": 37, "magnetic_order": "none"}, "notes_on_the_results": {"notes": ["The least direct gap is only 0.56 eV in r²SCAN+rVV10, whose gaps are usually too narrow, so the electronic permittivity and the figures that grow with it may be too large. In our tests r²SCAN's ε∞ was 7% above measurement in GaAs, but 29% in Cu₂O, whose band edge has d states.", "Of the 4.72 that the ions add to the mean permittivity, 1.79 comes from the vibration at 251 cm⁻¹ (kinetic energy 80% S and 19% Sb), 1.62 from that at 204 cm⁻¹ (82% S and 11% Ag) and 0.53 from that at 46 cm⁻¹ (67% Ag, 19% Sb and 14% S). The polar vibrations' mean frequency, weighted by what each adds and taken over inverse squares, is 115 cm⁻¹.", "The lowest optical vibration's kinetic energy is 67% Ag, 19% Sb and 14% S, and the highest one's 92% S.", "The structure's symmetry forbids piezoelectricity."]}, "run_times": {"this_property": ["r²SCAN+rVV10 finite-difference Γ-point phonons with their ground state (10 atoms, 200 k-points): 97 s on 16 vCPUs (Intel Xeon).", "r²SCAN DFPT permittivity and Born charges with their ground state (10 atoms, 200 k-points, further k-points of its own for the field's response): 66 s on 16 vCPUs (Intel Xeon).", "Together these used 43 vCPU-minutes."]}}